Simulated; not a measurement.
{"formula": "NaCaAlF6", "space_group": "P321", "property": "orbital make-up of the electronic states", "method": {"name": "r²SCAN, with Löwdin's projections of the states", "program": "our DFT code", "known_error": "In our tests on 61 crystals, our DFT code and VASP agreed within 0.05 eV on a centre and 1 point on a share nine times in ten, but another choice of orbitals often changes a share by 10 to 60% of itself, and typically moves a centre by 0.1 eV, or by 0.3 for an early metal's d and 0.7 for a metal's p."}, "notes": ["Our DFT code projects the states on free atoms' orbitals, made orthogonal by Löwdin's method, and our own script averages over energy, so counts and shares are approximate.", "A shell's centre is the mean energy of the middle 80% of its filled states, over all its element's atoms, and its marks are the means around their 10% and 90% points. Its count includes its share of the bonds, so a formally empty shell has one too.", "What a shell has below the lowest energy that is counted, as in the 2s bands of N, O and F, is left out, so its count can be short.", "Energies are from the valence-band top, and states are counted down to −12 eV. A shell may have gaps between its marks, so its centre is a mean and needn't be a level. Weight in a distant band can pull a mark far out, and the centre too.", "The shares of the highest filled and the lowest empty state are means over any states that are degenerate with them. Those within 0.3 eV can differ, since a flatter band nearby can outweigh that state.", "The empty d shell of Ca is projected on for the shares, and not for the counts.", "The d shell of Ca is wide enough to take in part of the neighbours' states, so its weight in the filled states can be too high.", "The remaining notes are on the crystal's structure and ground state.", "The gap of a halide in r²SCAN is typically 25 to 35% too narrow, by our tests."], "caution": "Some of these results are doubtful; see the notes after them.", "values": {"filled_shells": {"Al 3p": {"electrons_per_atom": 0.5, "centre_eV": -2.62, "lower_mark_eV": -2.8, "upper_mark_eV": -1.6}, "F 2p": {"electrons_per_atom": 5.7, "centre_eV": -1.28, "lower_mark_eV": -2.9, "upper_mark_eV": -0.2}}, "shares_within_0.3_eV_of_the_valence_band_top_percent": {"F 2p": 99, "Ca 3d": 1}, "shares_within_0.3_eV_of_the_conduction_band_bottom_percent": {"F 2p": 1, "Al 3p": 1, "the rest": 97}, "shares_of_the_highest_filled_state_percent": {"F 2p": 99}, "shares_of_the_lowest_empty_state_percent": {"the rest": 100}}, "structure": {"cell": {"a": 8.913, "c": 5.055}, "sites": [["Na", "3e", 0.2877, 0, 0], ["Ca", "3f", 0.6284, 0, 0.5], ["Al", "1b", 0, 0, 0.5], ["Al", "2d", "1/3", "2/3", -0.0004], ["F", "6g", 0.0852, 0.8913, 0.2992], ["F", "6g", 0.1428, 0.5542, 0.2076], ["F", "6g", 0.2248, 0.7492, 0.7919]], "relaxed_in": "r²SCAN", "starting_structure": "a measured one from the Crystallography Open Database"}, "ground_state": {"method": "r²SCAN", "program": "our DFT code", "energy_above_hull_meV_per_atom": 0, "magnetic_order": "none"}, "notes_on_the_results": {"notes": ["The rest of the states lies in shells that aren't named, such as most elements' outer s, or in no orbital, as between the atoms. At the conduction-band bottom it is so large that the named shells are a poor description. Most metals' empty p shells aren't projected on, so their neighbours' counts and shares take in part of that weight."]}, "run_times": {"this_property": ["Our DFT code, r²SCAN single point with density of states, 2 runs (27 atoms, 80 k-points, 539-point k-mesh for the density of states): 38 to 41 s each on 16 vCPUs (AMD EPYC).", "Of these, the runs added for the analysis of the shells (methods run: r²SCAN) used 10 vCPU-minutes.", "Of these, the runs added for the analysis of the band edges (methods run: r²SCAN) used 11 vCPU-minutes.", "A calculation may also rest on runs that weren't added for it."]}}